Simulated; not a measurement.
{"formula": "TiFePtGa", "space_group": "F-43m", "property": "plasma frequency and Fermi velocity", "method": {"name": "r²SCAN", "program": "The DFT code and BoltzTraP2 26.3.1", "known_error": "In our tests on 28 metals, its plasma frequencies missed the measured ones by 13% in the median and were mostly too high, most of all in the magnets Fe and FeSn, at 1.7 and 2.6 times the measured."}, "notes": ["BoltzTraP2 interpolated the bands from 432 irreducible k-points. The sums over the Fermi surface are at 300 K, without spin–orbit coupling, averaged over magnetic domains. The plasma frequency is Drude's, unscreened. All electrons are taken to have one mean free path λ, which isn't calculated. Correlations that make electrons heavier are left out.", "These are the figures of the magnetic order that is given, and can change much with that order.", "The remaining notes are on the crystal's structure and ground state.", "r²SCAN puts the magnetic metals Cr, Fe and Co too low in energy beside many of their compounds, so one that has been made can seem unstable, most of all where that element is among its competing phases.", "r²SCAN can give a metal moments that are too large, or that the real one lacks, and can choose the wrong order."], "caution": "The crystal's structure or ground state is in some doubt; see the notes after the results.", "structure": {"cell": {"a": 6.073}, "sites": [["Ti", "4a", 0, 0, 0], ["Fe", "4c", 0.25, 0.25, 0.25], ["Pt", "4d", 0.75, 0.75, 0.75], ["Ga", "4b", 0.5, 0.5, 0.5]], "relaxed_in": "r²SCAN", "starting_structure": "a calculated one from the Open Quantum Materials Database"}, "values": {"plasma_frequency_eV": 3.18, "rms_fermi_velocity_1e5_m_per_s": 4.15, "resistivity_times_mean_free_path_1e-16_ohm_m2": 20.6}, "ground_state": {"method": "r²SCAN", "program": "dft", "energy_above_hull_meV_per_atom": 61, "magnetic_order": "antiferromagnetic"}, "notes_on_the_results": {"notes": ["On their own k-mesh, these sums have 0.31 states per eV and atom at the Fermi level.", "The remaining notes are on the crystal's structure and ground state.", "In its magnetic order, a distortion strains the crystal by up to 0.5%, which is averaged out in the structure that is given."]}, "run_times": {"this_property": ["r²SCAN single point with band energies, 5 runs (8 atoms, 768 k-points, spin-polarised): from 17 s (bands at 75 k-points) to 47 s (bands at 320 k-points) on 16 vCPUs (AMD EPYC), summing to 2.4 min.", "BoltzTraP2, band interpolation and Boltzmann transport, 3 runs (8 atoms, 10 bands): from 3 s (75 irreducible k-points) to 5 s (432 irreducible k-points) on 4 vCPUs (AMD EPYC), summing to 12 s.", "Together these used 39 vCPU-minutes."]}}